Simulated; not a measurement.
{"formula": "MgRu4Sn3", "space_group": "I4/mmm", "property": "orbital make-up of the electronic states", "method": {"name": "r²SCAN, with Löwdin's projections of the states", "program": "our DFT code", "known_error": "In our tests on 61 crystals, our DFT code and VASP agreed within 0.05 eV on a centre and 1 point on a share nine times in ten, but another choice of orbitals often changes a share by 10 to 60% of itself, and typically moves a centre by 0.1 eV, or by 0.3 for an early metal's d and 0.7 for a metal's p."}, "notes": ["Our DFT code projects the states on free atoms' orbitals, made orthogonal by Löwdin's method, and our own script averages over energy, so counts and shares are approximate.", "A shell's centre is the mean energy of the middle 80% of its filled states, over all its element's atoms, and its marks are the means around their 10% and 90% points. Its count includes its share of the bonds, so a formally empty shell has one too.", "Energies are from the Fermi level, and states are counted down to −12 eV, or −17 for Sn 5s and Sn 5p. A shell may have gaps between its marks, so its centre is a mean and needn't be a level. Weight in a distant band can pull a mark far out, and the centre too.", "Densities of states are of both spins, and are converged to about 5%, except beside narrow peaks and in dips. Those at the Fermi level are averaged over about 0.1 eV, so beside a steep edge they take in its tail.", "The rest of the states lies in shells that aren't named, such as most elements' outer s, or in no orbital, as between the atoms. Most metals' empty p shells aren't projected on, so their neighbours' counts and shares take in part of that weight.", "These states are calculated without spin–orbit coupling, which would split Sn 5p."], "caution": "The crystal's structure or ground state is in some doubt; see the notes after the results.", "structure": {"cell": {"a": 4.487, "c": 12.659}, "sites": [["Mg", "2a", 0, 0, 0], ["Ru", "8g", 0, 0.5, 0.1274], ["Sn", "2b", 0, 0, 0.5], ["Sn", "4e", 0, 0, 0.2451]], "relaxed_in": "r²SCAN", "starting_structure": "a calculated one from the Alexandria database"}, "values": {"filled_shells": {"Ru 4d": {"electrons_per_atom": 7.7, "centre_eV": -1.93, "lower_mark_eV": -4.5, "upper_mark_eV": -0.5}, "Sn 5s": {"electrons_per_atom": 1.2, "centre_eV": -8.5, "lower_mark_eV": -10.4, "upper_mark_eV": -5.4}, "Sn 5p": {"electrons_per_atom": 2.6, "centre_eV": -4.03, "lower_mark_eV": -7.2, "upper_mark_eV": -1.5}}, "states_at_the_fermi_level_per_eV_per_atom": 0.3, "mean_states_per_eV_per_atom_in_ranges_from_the_fermi_level": {"−1.5 to 0 eV": 1.19, "−0.3 to 0 eV": 0.62, "0 to 0.3 eV": 0.26, "0 to 1.5 eV": 0.31}, "shares_at_the_fermi_level_percent": {"Ru 4d": 74, "Sn 5p": 14, "Sn 5s": 2, "the rest": 10}, "states_at_the_fermi_level_per_eV_per_atom_of_its_element": {"Ru 4d": 0.43, "Sn 5s": 0.014, "Sn 5p": 0.11}}, "ground_state": {"method": "r²SCAN", "program": "our DFT code", "energy_above_hull_meV_per_atom": 10, "magnetic_order": "none"}, "notes_on_the_results": {"notes": ["Within 1.5 eV of the Fermi level the density of states, per eV and atom and averaged over about 0.1 eV, is highest (1.84) at −0.85 eV. It stays above half of that from −1.33 to −0.23 eV. Within 1.5 eV of the Fermi level it is lowest (0.17) at +0.80 eV.", "The remaining notes are on the crystal's structure and ground state.", "The crystal lies 10 meV per atom above another structure of this formula, one from our own calculations in space group R-3m."]}, "run_times": {"this_property": ["Our DFT code, r²SCAN single point with density of states (8 atoms, 9×9×9 k-mesh, 16×16×16 k-mesh for the density of states): 19 s on 16 vCPUs (AMD EPYC)."]}}